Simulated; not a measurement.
{"formula": "HfMn", "space_group": "Pm-3m", "property": "orbital make-up of the electronic states", "method": {"name": "r²SCAN, with Löwdin's projections of the states", "program": "our DFT code", "known_error": "In our tests on 61 crystals, our DFT code and VASP agreed within 0.05 eV on a centre and 1 point on a share nine times in ten, but another choice of orbitals often changes a share by 10 to 60% of itself, and typically moves a centre by 0.1 eV, or by 0.3 for an early metal's d and 0.7 for a metal's p."}, "notes": ["Our DFT code projects the states on free atoms' orbitals, made orthogonal by Löwdin's method, and our own script averages over energy, so counts and shares are approximate.", "A shell's centre is the mean energy of the middle 80% of its filled states, over all its element's atoms, and its marks are the means around their 10% and 90% points. Its count includes its share of the bonds, so a formally empty shell has one too.", "Energies are from the Fermi level, and states are counted down to −12 eV, or −17 for Hf 5d. A shell may have gaps between its marks, so its centre is a mean and needn't be a level. Weight in a distant band can pull a mark far out, and the centre too.", "Densities of states are of both spins, and are converged to about 5%, except beside narrow peaks and in dips. Those at the Fermi level are averaged over about 0.1 eV, so beside a steep edge they take in its tail.", "The rest of the states lies in shells that aren't named, such as most elements' outer s, or in no orbital, as between the atoms. Most metals' empty p shells aren't projected on, so their neighbours' counts and shares take in part of that weight.", "These states are calculated without spin–orbit coupling, which would split Hf 5d.", "The remaining notes are on the crystal's structure and ground state.", "r²SCAN can give a metal moments that are too large, or that the real one lacks, and can choose the wrong order.", "r²SCAN's large moments on Mn made several metals' volumes over 5% too large in our tests."], "caution": "The crystal's structure or ground state is in some doubt; see the notes after the results.", "values": {"filled_shells": {"Hf 5d": {"electrons_per_atom": 3.2, "centre_eV": -2.04, "lower_mark_eV": -4.0, "upper_mark_eV": -0.3}, "Mn 3d": {"electrons_per_atom": 5.7, "centre_eV": -2.51, "lower_mark_eV": -3.7, "upper_mark_eV": -0.5}}, "states_at_the_fermi_level_per_eV_per_atom": 1.65, "mean_states_per_eV_per_atom_in_ranges_from_the_fermi_level": {"−1.5 to 0 eV": 0.93, "−0.3 to 0 eV": 1.48, "0 to 0.3 eV": 1.35, "0 to 1.5 eV": 0.97}, "shares_at_the_fermi_level_percent": {"Mn 3d": 49, "Hf 5d": 30, "the rest": 21}, "states_at_the_fermi_level_per_eV_per_atom_of_its_element": {"Hf 5d": 0.98, "Mn 3d": 1.63}}, "structure": {"cell": {"a": 3.292}, "sites": [["Hf", "1a", 0, 0, 0], ["Mn", "1b", 0.5, 0.5, 0.5]], "relaxed_in": "r²SCAN", "starting_structure": "a calculated one from the Alexandria database"}, "ground_state": {"method": "r²SCAN", "program": "our DFT code", "energy_above_hull_meV_per_atom": 142, "magnetic_order": "ferromagnetic"}, "notes_on_the_results": {"notes": ["Within 1.5 eV of the Fermi level the density of states, per eV and atom and averaged over about 0.1 eV, is highest (1.65) at −0.05 eV. It stays above half of that from −0.53 to +1.33 eV. Within 1.5 eV of the Fermi level it is lowest (0.39) at the upper end of that range.", "The remaining notes are on the crystal's structure and ground state.", "Another structure of this formula, one from the Materials Project in space group Fd-3m, lies 132 meV per atom below the crystal."]}, "run_times": {"this_property": ["Our DFT code, r²SCAN single point with density of states (2 atoms, 11×11×11 k-mesh, 20×20×20 k-mesh for the density of states, spin-polarised): 32 s on 4 vCPUs (Intel Xeon)."]}}